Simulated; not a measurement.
{"formula": "CoS", "space_group": "P6_3/mmc", "property": "a calculation that gave no result", "of": {"calculation": "magnetocrystalline anisotropy", "settings": {"functional": "r2SCAN", "self-consistent": false}}, "method": {"name": "magnetocrystalline anisotropy, for the crystal as relaxed in r²SCAN", "program": "dft"}, "notes": ["The remaining notes are on the crystal's structure and ground state.", "A real form can lie above another if it is made at high pressure or temperature. DFT can also misrank two forms, as r²SCAN puts rutile above anatase, and hcp Co above bcc.", "A non-collinear magnetic order, of which none was calculated, may be lower.", "Without a U, r²SCAN can turn an insulating sulfide or selenide with moments into a metal, as r²SCAN did GaV₄S₈ in our tests, though most such metals had no gap in HSE06 either.", "r²SCAN can give a metal moments that are too large, or that the real one lacks, and can choose the wrong order."], "caution": "The crystal's structure or ground state is in some doubt; see the notes after the results.", "structure": {"cell": {"a": 3.419, "c": 5.168}, "sites": [["Co", "2a", 0, 0, 0], ["S", "2c", "1/3", "2/3", 0.25]], "relaxed_in": "r²SCAN", "starting_structure": "a calculated one from the Materials Project"}, "ground_state": {"method": "r²SCAN", "program": "dft", "energy_above_hull_meV_per_atom": 139, "magnetic_order": "antiferromagnetic"}, "notes_on_the_results": {"notes": ["The anisotropy is not settled, since the spins' response to spin–orbit coupling comes out unstable. An unstable response may be the method's fault, or the calculated collinear order may be no minimum.", "The remaining notes are on the crystal's structure and ground state.", "The crystal lies 139 meV per atom above another structure of this formula, one from our own calculations in space group F-43m.", "In its magnetic order, a distortion strains the crystal by up to 0.2% and shifts atoms by up to 0.02 Å, which is averaged out in the structure that is given."]}, "run_times": {"this_calculation": ["r²SCAN single point with force-theorem magnetic anisotropy, stopped by an error, 3 runs (8 atoms, 432 k-points, spin-polarised): 25 to 46 s each on 16 vCPUs (AMD EPYC), summing to 1.7 min."]}}